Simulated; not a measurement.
{"material": "amorphous Si₆₉Zr₁₈Al₁₃ oxynitride with 58% N", "family": "silicate glasses and oxynitrides", "design": {"base": "Si", "second": "Zr", "second_percent": 18, "third": "Al", "third_percent": 13, "fourth": null, "fourth_percent": 0, "nitrogen": 58}, "nominal_atomic_percent": {"Al": 5.2, "N": 34.8, "O": 25.2, "Si": 27.6, "Zr": 7.2}, "method": "The learned potential PET-MAD-S 1.6 cooled 6 melts of about 98 atoms (starting temperature 3700 to 4300 K) at 82 to 95 K/ps, with its pressure corrected to DFT's, to 45% of their starting temperature, and then to 300 K in a few ps. r²SCAN+rVV10 then relaxed each glass's atoms and volume at 0 K. Springs kept the hot anions from pairing. So fast a quench leaves more disorder than a real glass has, and the composition may really crystallise or unmix. VASP then calculated the cells in r²SCAN+rVV10 at one k-point, without spin. A cell counts as relaxed if no force is over 0.15 eV/Å. A learned potential proposes how the ions follow a strain or a field, and directions in which it slides are pinned. That can leave one cell's modulus a fifth too high. The moduli are Voigt's averages, an upper bound. Neighbours are counted within 1.32 times the cation's usual distance to its three nearest anions, and their means are over the cations. The mean bond length averages each kind of bond's median. The formation energy is from the elements' crystals and molecules, whose runs had their own cutoff and k-meshes, with no correction. The electrons' responses are plain r²SCAN's. The spectrum is of independent electrons on a finer mesh, with the empty bands raised by HSE06's shift. Tauc's line is fitted where α is 30,000 to 200,000 per cm, and no gap is given where it ends well below the cells' lowest transitions. The index is at 633 nm, from ε∞ in a finite field, with that spectrum's dispersion.", "check_against_measurements": {"summary": "Against measurements on dense films and bulk glasses of oxides and oxynitrides, this method's mean error, and its root-mean-square error in a change, were: density 1% low and 5% (45 cases); Young's modulus 18% low and 21% (29 cases); index 1% high and 3% (34 cases); dielectric constant κ 3% low and 37% (76 cases); Tauc gap 13% low and 23% (31 cases, and 1 with no value). Over amorphous materials of all sorts, they were 1% high and 2% for 50 bond lengths, and 1% high and 13% for 53 coordination numbers. No formation energy or thermal conductivity was compared.", "properties": {"density": {"bar": "met", "least_change_taken_as_resolved": "12%"}, "Young's modulus": {"bar": "missed, with an error in a change of 21% (23% among films), against a bar of 11% and 64% for predicting no change", "least_change_taken_as_resolved": "26%"}, "refractive index": {"bar": "missed, with an error in a change of 4.1% among films, against a bar of 3.5% and 19% for predicting no change", "least_change_taken_as_resolved": "7%"}, "dielectric constant κ": {"bar": "missed, with an error in a change of 37% (45% among films), against a bar of 15% and 90% for predicting no change", "least_change_taken_as_resolved": "57%"}, "Tauc gap": {"bar": "missed, with an error in a change of 23%, against a bar of 9% and 39% for predicting no change", "least_change_taken_as_resolved": "26%"}, "mean bond length": {"bar": "missed, with an error in a change of 2.7% among films, against a bar of 2% and 22% for predicting no change", "least_change_taken_as_resolved": "4%"}, "mean coordination number": {"bar": "missed, with an error in a change of 13% (15% among films), against a bar of 10% and 69% for predicting no change", "least_change_taken_as_resolved": "17%"}}}, "density_g_per_cm3": {"mean": 3.405, "standard_error": 0.03, "cells": 6}, "youngs_modulus_gpa": {"mean": 168.207, "standard_error": 2.916, "cells": 6}, "refractive_index": {"mean": 1.992, "standard_error": 0.011, "cells": 4}, "static_dielectric_constant": {"mean": 9.976, "standard_error": 0.496, "cells": 4}, "tauc_gap_ev": {"mean": 3.862, "standard_error": 0.083, "cells": 4}, "mean_coordination": {"mean": 4.372, "standard_error": 0.04, "cells": 6}, "mean_bond_length_angstrom": {"mean": 1.841, "standard_error": 0.007, "cells": 6}, "formation_energy_ev_per_atom": {"mean": -1.934, "standard_error": 0.005, "cells": 6}, "reuss_lower_bound_on_youngs_modulus_gpa": 162.504, "neighbours": {"Al": {"N": {"number": 2.9, "median_distance_angstrom": 1.876}, "O": {"number": 1.2, "median_distance_angstrom": 1.813}}, "N": {"Al": {"number": 0.426, "median_distance_angstrom": 1.876}, "Si": {"number": 2.098, "median_distance_angstrom": 1.727}, "Zr": {"number": 0.676, "median_distance_angstrom": 2.184}}, "O": {"Al": {"number": 0.245, "median_distance_angstrom": 1.813}, "Si": {"number": 1.503, "median_distance_angstrom": 1.649}, "Zr": {"number": 0.769, "median_distance_angstrom": 2.215}}, "Si": {"N": {"number": 2.642, "median_distance_angstrom": 1.727}, "O": {"number": 1.364, "median_distance_angstrom": 1.649}}, "Zr": {"N": {"number": 3.286, "median_distance_angstrom": 2.184}, "O": {"number": 2.69, "median_distance_angstrom": 2.215}}}, "spectrum": {"note": "Near and below the gap it includes the defect states that so fast a quench leaves.", "photon_energy_ev": [2.9, 3.4, 3.9, 4.4, 4.9, 5.4, 5.9, 6.4, 6.9], "epsilon_2": [0.0, 0.017, 0.09, 0.287, 0.598, 1.294, 1.7, 2.02, 2.445]}, "notes_on_the_results": {"remarks": ["HSE06's highest filled and lowest empty levels at Γ, which may be a defect's, lie 3.32, 3.27, 3.80, 3.42 eV apart in the cells. It puts the six levels on each side of the gap 0.97 eV further apart, on average, than r²SCAN does.", "Tauc's line is fitted to the cells' mean r²SCAN spectrum of independent electrons, raised by that much, where α is 30,000 to 200,000 cm⁻¹. α first reaches 10,000 cm⁻¹ at 4.00 eV and 100,000 cm⁻¹ at 5.15 eV.", "The cells' own indices are 1.969, 2.020, 1.980, 1.999, and those cells' mean density is 3.430 g/cm³."]}, "run_times": ["melt and quench on the learned potential PET-MAD-S 1.6 (with VASP's single points, to correct its pressure), 6 runs (95 to 100 atoms): 6,483 to 7,490 s each on 4 vCPUs (AMD EPYC).", "r²SCAN+rVV10 relaxation in VASP, 6 runs (95 to 100 atoms): 289 to 513 s each on 16 vCPUs (AMD EPYC, Intel Xeon).", "r²SCAN response to a field in VASP, 4 runs (95 to 100 atoms): 971 to 1,748 s each on 16 vCPUs (AMD EPYC, Intel Xeon).", "r²SCAN+rVV10 force constants in VASP, 4 runs (95 to 100 atoms): 353 to 645 s each on 16 vCPUs (AMD EPYC, Intel Xeon).", "r²SCAN+rVV10 elastic constants in VASP, 6 runs (95 to 100 atoms): 498 to 906 s each on 16 vCPUs (AMD EPYC, Intel Xeon).", "HSE06 levels in VASP, 4 runs (95 to 100 atoms): 108 to 212 s each on 16 vCPUs (AMD EPYC, Intel Xeon).", "r²SCAN optical spectrum in VASP, 4 runs (95 to 100 atoms): 356 to 750 s each on 16 vCPUs (Intel Xeon)."]}